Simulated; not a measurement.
{"formula": "Ca2Fe2O5", "space_group": "Pnma", "property": "the elastic constants, and the bulk, shear and Young's moduli", "method": {"name": "small strains, starting from the crystal as relaxed in PBE+D3", "program": "our DFT code", "run_in": "PBE+D3", "as_run": ["Our DFT code strained the relaxed crystal, in PBE+D3."], "in_general": "The cell is strained slightly along each independent direction, its atoms are relaxed, and the elastic constants are read from the stresses, in the ground state's own method and magnetic order. The moduli are Hill's means for a dense polycrystal at 0 K. They say how a perfect crystal gives at first, and nothing of when it yields or breaks. Our DFT code, VASP or ABINIT gives the forces and stresses, and our own scripts fit the constants to them. Outside our DFT code they also relax the atoms, and they correct VASP's stress for its cutoff."}, "notes": ["Our DFT code strained the relaxed crystal, in PBE+D3."], "structure": {"cell": {"a": 5.44, "b": 14.713, "c": 5.542}, "sites": [["Ca", "8d", 0.0337, 0.11, 0.4829], ["Fe", "4a", 0, 0, 0], ["Fe", "4c", 0.0535, 0.25, 0.9399], ["O", "4c", 0.3949, 0.25, 0.8678], ["O", "8d", 0.0286, 0.6405, 0.9218], ["O", "8d", 0.2225, 0.5194, 0.2764]], "relaxed_in": "PBE+D3", "starting_structure": "a measured one from the Crystallography Open Database"}, "values": {"bulk_modulus_in_GPa": 125, "shear_modulus_in_GPa": 50, "Young's_modulus_in_GPa": 131}, "notes_on_the_results": {"notes": ["Elastic constants in GPa (atoms relaxed under strains of about 1%, x along a and y in the plane of a and b): C₁₁ = 185, C₁₂ = 92.1, C₁₃ = 88.9, C₂₂ = 186, C₂₃ = 101, C₃₃ = 196, C₄₄ = 59.4, C₅₅ = 39.4, C₆₆ = 56.6.", "A polycrystal, by Hill's mean: bulk modulus 125 GPa, shear modulus 49.5 GPa, Young's modulus 131 GPa, Poisson's ratio 0.33."]}, "run_times": {"this_calculation": ["Our DFT code, PBE+D3 relaxation in a fixed cell for the elastic constants, 7 runs (36 atoms, 400 k-points, spin-polarised): from 5.5 min (1 step) to 1.8 h (6 steps) on 16 vCPUs, summing to 5.4 h."]}}